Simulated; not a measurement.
{"formula": "SrZn3Ge2", "space_group": "C2/m", "property": "Bader charges", "method": {"name": "r²SCAN, with Bader's analysis of the density", "program": "our DFT code", "known_error": "In our tests on over 100 crystals, our DFT code's and VASP's mean charges of an element differed by 0.01 e in the median, and by about 0.3 e at most, in perchlorates, where our DFT code's match a calculation with all the electrons."}, "notes": ["Sites are numbered by element in the order of the structure's list, and are given only where an element's atoms differ by 0.05 e or more.", "A Bader charge is not an oxidation state: in a salt it's usually smaller, and in an alloy it also counts how the atoms share the space.", "Our own script averages the atoms' charges, and gives any maximum of the density on a bond between two like atoms of a non-metal or metalloid to those atoms.", "Electrons between the atoms, as in an electride, count as an atom's unless the density has a maximum there."], "values": {"mean_charges_e": {"Sr": 1.39, "Zn": 0.13, "Ge": -0.89}, "charges_of_unlike_sites_e": {"Zn1": 0.09, "Zn2": 0.16, "Zn3": 0.14, "Ge1": -0.96, "Ge2": -0.81}, "mean_basin_volumes_Å3": {"Sr": 19.6, "Zn": 16.0, "Ge": 25.5}}, "structure": {"cell": {"a": 16.233, "b": 4.157, "c": 7.667, "beta": 113.79}, "sites": [["Sr", "4i", 0.1459, 0, 0.0618], ["Zn", "4i", 0.0447, 0, 0.3924], ["Zn", "4i", 0.3193, 0, 0.5574], ["Zn", "4i", 0.406, 0, 0.3337], ["Ge", "4i", 0.1995, 0, 0.6883], ["Ge", "4i", 0.4849, 0, 0.82]], "relaxed_in": "r²SCAN", "starting_structure": "a calculated one from the Alexandria database"}, "ground_state": {"method": "r²SCAN", "program": "our DFT code", "energy_above_hull_meV_per_atom": 76, "magnetic_order": "none"}, "run_times": {"this_property": ["Our DFT code, r²SCAN single point with Bader charges (12 atoms, 384 k-points): 20 s on 16 vCPUs (AMD EPYC)."]}}